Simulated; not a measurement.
{"formula": "Au5In", "space_group": "R32", "property": "optical response and colour of a metal", "method": {"name": "r²SCAN", "program": "dft", "known_error": "In our tests on 21 metals, its reflectance near 633 nm missed the measured one by 4 percentage points in the median, but by 19 to 28 in copper, TiN and AuAl₂, and in an earlier test by 38 in VN."}, "notes": ["The spectrum is that of independent particles, without local fields or spin–orbit coupling. The free electrons' damping isn't calculated, but taken as 0.1 eV. The transitions between bands are smeared by 0.1 eV, and their lifetimes, which would smooth peaks and dips, are left out.", "A reflectance is a flat surface's at normal incidence, and the colour is that of its mirror reflection in daylight. They and ε are means over polarisations. The film is free-standing and has that mean ε, and the sunlight is AM1.5G. The sphere is far smaller than the wavelength, and a value for a range is a mean over photon energy.", "r²SCAN puts the filled d bands of Au too high, so any transitions from them begin too low, in a true metal by some tenths of an eV.", "The lowest plasmon is taken as the first energy at which ε₁ rises through zero with an ε₂ under 2, or under 5 if that zero is sharp."], "structure": {"cell": {"a": 5.071, "c": 14.601}, "sites": [["Au", "6c", 0, 0, 0.1682], ["Au", "9d", 0.6686, 0, 0], ["In", "3b", 0, 0, 0.5]], "relaxed_in": "r²SCAN", "starting_structure": "a calculated one, made by putting other elements into a structure from the Materials Project or the Crystallography Open Database and relaxing it with the learned potential PET-OMat"}, "values": {"unscreened_plasma_energy_of_free_electrons_eV": 7.73, "least_unscreened_plasma_energy_over_polarisations_eV": 7.58, "polarisation_of_plasmon_and_onset": "none, as they are those of the mean ε", "lowest_plasmon_eV": null, "interband_onset_eV": null, "reflectance_percent": {"450 nm": 54, "550 nm": 76, "633 nm": 85, "650 nm": 85}, "permittivity_at_633_nm": {"ε1": -18, "ε2": 7.3}, "interband_ε2": {"0.5 eV": 20, "0.75 eV": 47, "1 eV": 55, "1.25 eV": 31, "1.5 eV": 14, "2 eV": 6.2, "3 eV": 7.2, "5 eV": 4.6}, "plasmonic_quality_−ε1/ε2_at_633_nm": 2.4, "colour_CIELAB": {"L*": 90, "a*": 2, "b*": 18, "C*": 18}, "sunlight_absorbed_by_an_opaque_piece_percent": 21, "daylight_through_a_10_nm_film_percent": 43, "width_of_hyperbolic_range_eV": 0.0, "absorption_of_a_small_sphere_in_water_um2_per_um3": {"400 to 700 nm": 26, "700 to 1350 nm": 1.7}, "mean_interband_ε2_from_800_to_2500_nm": 37}, "ground_state": {"method": "r²SCAN", "program": "dft", "energy_above_hull_meV_per_atom": 0, "magnetic_order": "none"}, "notes_on_the_results": {"notes": ["The free electrons' plasma energy is 7.73 eV (7.6 across c and 8.0 along c). The mean ε₁ first rises through zero at 5.08 eV, but with an ε₂ of 4.7 that is too damped to count as a plasmon. With such a loss a zero counts only if its width is under a fifth of its energy, and this one's width is more than that energy. The mean ε has no plasmon up to 22 eV.", "Up to 8 eV, the mean ε₂ of the transitions between bands has local peaks of 56 at 0.9 eV and 7.9 at 3.2 eV. It is already over 1 at 0.3 eV, the lowest energy that is looked at, so no onset is given.", "At 633 nm, depending on the polarisation, it reflects 87% across c and 79% along c, a contrast of 8 points.", "The absorption of a small sphere of it in water has no strong, clear peak between 0.5 and 5 eV, but rises to 74 μm² per μm³ by 5 eV. The sphere's plasmon needs ε₁ near −3.5 and a small ε₂.", "From 7.83 eV to 8 eV, the highest that is looked at, ε₁ is negative for one polarisation and positive for another, and that is the widest of several such stretches. But to count as hyperbolic it has to be larger in size than ε₂ in both, and no such range is 0.05 eV wide. Within that stretch it comes nearest at 7.99 eV, where ε is −0.19 + 4.1i across c and 0.11 + 3.6i along c."]}, "run_times": {"this_property": ["r²SCAN single point with independent-particle optics (6 atoms, 675 k-points, 33 empty bands): 17 min on 4 vCPUs (AMD EPYC)."]}}